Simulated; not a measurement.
{"formula": "Sc4Pd2Cu", "space_group": "R-3m", "property": "plasma frequency and Fermi velocity", "method": {"name": "r²SCAN", "program": "The DFT code and BoltzTraP2 26.3.1", "known_error": "In our tests on 28 metals, its plasma frequencies missed the measured ones by 13% in the median and were mostly too high, most of all in the magnets Fe and FeSn, at 1.7 and 2.6 times the measured."}, "notes": ["BoltzTraP2 interpolated the bands from 144 irreducible k-points. The sums over the Fermi surface are at 300 K, without spin–orbit coupling. The plasma frequency is Drude's, unscreened. All electrons are taken to have one mean free path λ, which isn't calculated. Correlations that make electrons heavier are left out."], "values": {"plasma_frequency_eV": 3.4, "rms_fermi_velocity_1e5_m_per_s": 3.49, "resistivity_times_mean_free_path_1e-16_ohm_m2": 15.7, "lowest_plasma_frequency_eV": 3.39, "highest_plasma_frequency_eV": 3.44, "resistivity_times_mean_free_path_along_best_axis_1e-16_ohm_m2": 15.0, "resistivity_times_mean_free_path_along_worst_axis_1e-16_ohm_m2": 16.1}, "structure": {"cell": {"a": 4.603, "c": 22.331}, "sites": [["Sc", "6c", 0, 0, 0.1265], ["Sc", "6c", 0, 0, 0.3773], ["Pd", "6c", 0, 0, 0.2525], ["Cu", "3a", 0, 0, 0]], "relaxed_in": "r²SCAN", "starting_structure": "a calculated one from the Alexandria database"}, "ground_state": {"method": "r²SCAN", "program": "dft", "energy_above_hull_meV_per_atom": 78, "magnetic_order": "none"}, "notes_on_the_results": {"notes": ["The plasma frequency is 3.39 eV in the ab plane and 3.44 along c, with a root mean square of 3.40. On their own k-mesh, these sums have 0.71 states per eV and atom at the Fermi level.", "The resistivity times λ is 16.1 × 10⁻¹⁶ Ω m² in the ab plane and 15.0 along c, with a harmonic mean of 15.7."]}, "run_times": {"this_property": ["r²SCAN single point with band energies, 2 runs (7 atoms, 392 k-points): 25 s (bands at 58 k-points) and 34 s (bands at 144 k-points) on 4 vCPUs (Intel Xeon).", "r²SCAN single point with band energies (7 atoms, 392 k-points, bands at 320 k-points): 7 s on 16 vCPUs (AMD EPYC).", "BoltzTraP2, band interpolation and Boltzmann transport, 2 runs (7 atoms, 6 bands): 4 s (58 irreducible k-points) and 4 s (144 irreducible k-points) on 4 vCPUs (AMD EPYC).", "Together these used 6.3 vCPU-minutes."]}}